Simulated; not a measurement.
{"material": "amorphous Ti₈₈Hf₁₂ oxide", "family": "optical oxide films and glasses", "design": {"base": "Ti", "second": "Hf", "second_percent": 12, "third": null, "third_percent": 0, "fourth": null, "fourth_percent": 0}, "nominal_atomic_percent": {"Hf": 4.0, "O": 66.67, "Ti": 29.33}, "method": "One cell of this glass, which learned potentials quenched from the melt and DFT then relaxed. One cell's values scatter about the glass's. Springs kept the hot anions from pairing. So fast a quench leaves more disorder than a real glass has, and the composition may really crystallise or unmix. VASP then calculated the cells in r²SCAN+rVV10 at one k-point, without spin. A cell counts as relaxed if no force is over 0.15 eV/Å. A learned potential proposes how the ions follow a strain or a field, and directions in which it slides are pinned. That can leave one cell's modulus a fifth too high. The moduli are Voigt's averages, an upper bound. Neighbours are counted within 1.32 times the cation's usual distance to its three nearest anions, and their means are over the cations. The mean bond length averages each kind of bond's median. The formation energy is from the elements' crystals and molecules, whose runs had their own cutoff and k-meshes, with no correction. The electrons' responses are plain r²SCAN's. The spectrum is of independent electrons on a finer mesh, with the empty bands raised by HSE06's shift. Tauc's line is fitted where α is 30,000 to 200,000 per cm, and no gap is given where it ends well below the cells' lowest transitions. The index is at 633 nm, from ε∞ in a finite field, with that spectrum's dispersion.", "check_against_measurements": {"summary": "Against measurements on dense films and bulk glasses of oxides and oxynitrides, this method's mean error, and its root-mean-square error in a change, were: density 1% low and 5% (45 cases); Young's modulus 18% low and 21% (29 cases); index 1% high and 3% (34 cases); dielectric constant κ 3% low and 37% (76 cases); Tauc gap 13% low and 23% (31 cases, and 1 with no value). Over amorphous materials of all sorts, they were 1% high and 2% for 50 bond lengths, and 1% high and 13% for 53 coordination numbers. No formation energy or thermal conductivity was compared.", "properties": {"density": {"bar": "met", "least_change_taken_as_resolved": "12%"}, "Young's modulus": {"bar": "missed, with an error in a change of 21% (23% among films), against a bar of 11% and 64% for predicting no change", "least_change_taken_as_resolved": "26%"}, "refractive index": {"bar": "missed, with an error in a change of 4.1% among films, against a bar of 3.5% and 19% for predicting no change", "least_change_taken_as_resolved": "7%"}, "dielectric constant κ": {"bar": "missed, with an error in a change of 37% (45% among films), against a bar of 15% and 90% for predicting no change", "least_change_taken_as_resolved": "57%"}, "Tauc gap": {"bar": "missed, with an error in a change of 23%, against a bar of 9% and 39% for predicting no change", "least_change_taken_as_resolved": "26%"}, "mean bond length": {"bar": "missed, with an error in a change of 2.7% among films, against a bar of 2% and 22% for predicting no change", "least_change_taken_as_resolved": "4%"}, "mean coordination number": {"bar": "missed, with an error in a change of 13% (15% among films), against a bar of 10% and 69% for predicting no change", "least_change_taken_as_resolved": "17%"}}}, "atoms_in_the_cell": {"Hf": 4, "O": 66, "Ti": 29}, "density_g_per_cm3": 4.635, "youngs_modulus_gpa": 127.841, "mean_coordination": 5.788, "mean_bond_length_angstrom": 1.961, "formation_energy_ev_per_atom": -3.355, "static_dielectric_constant": 31.228, "refractive_index": 2.386, "tauc_gap_ev": 4.08, "bulk_modulus_gpa": 111.492, "shear_modulus_gpa": 48.836, "electronic_dielectric_constant": 5.362, "hse06_gap_between_levels_at_gamma_ev": 4.232, "failures": [], "structure_from_the_learned_potential": {"cubic_cell_side_angstrom": 10.409, "positions_angstrom": {"Hf": [[8.027, 7.589, 2.48], [1.169, 4.705, 9.265], [6.641, 0.519, 3.487], [8.612, 5.437, 7.927]], "O": [[1.632, 6.358, 5.131], [2.52, 3.221, 8.819], [1.512, 0.818, 7.827], [6.542, 9.062, 7.97], [2.772, 8.878, 4.351], [1.472, 6.628, 1.978], [0.124, 9.266, 4.971], [4.154, 4.687, 5.457], [5.061, 4.352, 0.225], [9.218, 3.733, 2.128], [4.794, 1.51, 4.33], [3.594, 2.171, 6.896], [1.798, 3.726, 6.007], [10.064, 2.241, 5.684], [4.368, 5.943, 1.958], [2.566, 0.625, 2.533], [2.729, 0.231, 9.858], [8.589, 7.271, 8.919], [0.454, 4.248, 3.886], [1.77, 8.47, 6.896], [4.883, 4.772, 8.035], [5.236, 2.052, 9.287], [7.818, 1.027, 1.77], [6.246, 1.989, 6.523], [7.878, 0.309, 9.675], [6.127, 7.732, 1.667], [8.159, 9.509, 3.269], [7.82, 2.073, 4.404], [7.305, 2.928, 0.045], [5.186, 9.601, 3.067], [8.788, 4.338, 5.577], [4.304, 6.96, 4.22], [7.197, 5.548, 1.704], [0.046, 4.514, 7.529], [7.57, 3.659, 7.764], [3.653, 3.751, 2.958], [6.049, 9.906, 5.457], [4.466, 7.498, 6.841], [5.537, 1.514, 1.926], [1.04, 8.846, 10.309], [0.793, 6.655, 9.541], [3.138, 8.182, 9.058], [2.499, 5.614, 7.639], [3.231, 8.57, 1.366], [2.032, 1.035, 5.005], [8.534, 0.99, 7.23], [5.326, 7.196, 9.543], [6.987, 7.484, 4.382], [9.12, 6.266, 3.636], [6.429, 4.782, 4.098], [8.384, 8.808, 6.396], [9.802, 6.566, 6.425], [3.354, 2.486, 0.863], [7.173, 6.336, 6.617], [4.21, 10.389, 7.749], [7.119, 5.301, 9.612], [0.166, 0.822, 0.671], [9.416, 6.335, 1.122], [10.211, 1.202, 3.26], [9.547, 4.472, 9.713], [5.458, 10.055, 10.35], [8.855, 8.809, 0.958], [10.155, 9.236, 8.199], [0.637, 9.395, 2.354], [2.998, 5.732, 10.132], [1.31, 4.301, 0.987]], "Ti": [[10.251, 8.333, 6.444], [9.75, 7.639, 10.172], [7.749, 5.755, 4.878], [2.953, 7.518, 5.533], [3.428, 4.061, 6.933], [8.311, 4.385, 0.659], [5.826, 6.071, 0.616], [1.699, 9.481, 8.491], [0.265, 5.287, 2.285], [9.368, 0.014, 1.867], [3.914, 1.88, 2.64], [0.437, 5.024, 5.676], [1.677, 10.358, 1.011], [8.299, 9.894, 8.133], [1.354, 1.916, 6.328], [4.005, 6.5, 8.343], [3.445, 1.608, 8.832], [4.947, 0.921, 6.102], [9.538, 2.715, 3.812], [2.235, 7.33, 0.436], [3.345, 4.266, 1.098], [1.4, 10.038, 3.934], [6.121, 3.748, 9.072], [8.054, 2.48, 6.33], [6.593, 1.161, 0.252], [4.974, 9.111, 8.98], [4.698, 5.153, 3.806], [4.515, 8.09, 2.623], [6.687, 8.217, 6.122]]}}, "structure_relaxed_by_dft": {"cubic_cell_side_angstrom": 10.42, "positions_angstrom": {"Hf": [[8.035, 7.593, 2.488], [1.168, 4.698, 9.263], [6.654, 0.517, 3.495], [8.61, 5.451, 7.937]], "O": [[1.614, 6.363, 5.139], [2.503, 3.21, 8.817], [1.546, 0.78, 7.79], [6.542, 9.062, 7.991], [2.75, 8.936, 4.431], [1.496, 6.635, 1.981], [0.119, 9.336, 5.024], [4.131, 4.753, 5.466], [5.076, 4.36, 0.227], [9.222, 3.724, 2.129], [4.796, 1.495, 4.334], [3.614, 2.182, 6.906], [1.798, 3.739, 6.031], [10.063, 2.275, 5.689], [4.387, 5.97, 1.944], [2.584, 0.612, 2.534], [2.723, 0.227, 9.864], [8.624, 7.271, 8.935], [0.445, 4.249, 3.886], [1.753, 8.433, 6.926], [4.882, 4.765, 8.05], [5.245, 2.059, 9.287], [7.83, 1.0, 1.768], [6.256, 1.997, 6.516], [7.885, 0.292, 9.686], [6.157, 7.745, 1.643], [8.175, 9.51, 3.274], [7.827, 2.071, 4.406], [7.308, 2.938, 0.054], [5.205, 9.602, 3.075], [8.764, 4.341, 5.581], [4.275, 6.999, 4.187], [7.219, 5.563, 1.705], [0.039, 4.543, 7.533], [7.584, 3.659, 7.788], [3.682, 3.762, 2.951], [6.062, 9.92, 5.475], [4.473, 7.504, 6.825], [5.557, 1.523, 1.94], [1.051, 8.843, 10.335], [0.814, 6.657, 9.561], [3.15, 8.19, 9.069], [2.508, 5.624, 7.661], [3.236, 8.587, 1.365], [2.024, 1.105, 4.985], [8.538, 0.981, 7.224], [5.322, 7.2, 9.548], [6.973, 7.497, 4.396], [9.113, 6.276, 3.659], [6.41, 4.813, 4.085], [8.379, 8.792, 6.429], [9.787, 6.565, 6.415], [3.361, 2.488, 0.866], [7.175, 6.345, 6.631], [4.234, 10.408, 7.771], [7.13, 5.31, 9.625], [0.179, 0.807, 0.682], [9.443, 6.323, 1.134], [10.217, 1.197, 3.272], [9.561, 4.49, 9.72], [5.461, 10.074, 10.386], [8.889, 8.8, 0.97], [10.163, 9.242, 8.211], [0.647, 9.4, 2.38], [3.005, 5.726, 10.136], [1.317, 4.308, 0.985]], "Ti": [[10.243, 8.338, 6.458], [9.779, 7.632, 10.194], [7.743, 5.769, 4.879], [2.949, 7.523, 5.53], [3.436, 4.059, 6.938], [8.331, 4.399, 0.656], [5.856, 6.088, 0.6], [1.689, 9.469, 8.489], [0.293, 5.29, 2.278], [9.391, 10.411, 1.878], [3.927, 1.881, 2.637], [0.426, 5.028, 5.674], [1.694, 10.353, 1.022], [8.303, 9.904, 8.135], [1.328, 1.935, 6.332], [4.01, 6.503, 8.335], [3.451, 1.596, 8.84], [4.955, 0.921, 6.103], [9.528, 2.723, 3.786], [2.258, 7.33, 0.423], [3.378, 4.274, 1.088], [1.389, 10.088, 3.959], [6.132, 3.738, 9.081], [8.063, 2.489, 6.333], [6.617, 1.16, 0.269], [4.978, 9.129, 9.011], [4.683, 5.178, 3.802], [4.538, 8.098, 2.592], [6.664, 8.214, 6.142]]}}, "run_times": ["melt and quench on the learned potential PET-MAD-S 1.6, 6 runs (99 atoms): 3,578 to 5,046 s each on 4 vCPUs (Intel Xeon).", "r²SCAN+rVV10 relaxation in VASP, 6 runs (99 atoms): 529 to 4,996 s each on 16 vCPUs (AMD EPYC, Intel Xeon).", "r²SCAN response to a field in VASP, 4 runs (99 atoms): 1,376 to 2,299 s each on 16 vCPUs (AMD EPYC).", "r²SCAN+rVV10 force constants in VASP, 4 runs (99 atoms): 651 to 1,149 s each on 16 vCPUs (AMD EPYC, Intel Xeon).", "r²SCAN+rVV10 elastic constants in VASP, 6 runs (99 atoms): 952 to 1,590 s each on 16 vCPUs (AMD EPYC, Intel Xeon).", "HSE06 levels in VASP, 4 runs (99 atoms): 233 to 337 s each on 16 vCPUs (AMD EPYC, Intel Xeon).", "r²SCAN optical spectrum in VASP, 4 runs (99 atoms): 618 to 949 s each on 16 vCPUs (AMD EPYC, Intel Xeon)."]}